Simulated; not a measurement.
{"formula": "MgIn2O4", "space_group": "P4_122", "property": "second-order optical susceptibility", "method": {"name": "the symmetry of the structure as r²SCAN relaxed it, within 0.03 Å", "program": "dft", "known_error": "It is exact for that structure, but the relaxation can lose a weak distortion, and can't find one that the starting structure's symmetry forbids."}, "notes": ["It is zero at low frequency, since the point group allows only d₁₄ = −d₂₅, which Kleinman's symmetry forbids there. At higher frequencies d₁₄ needn't be zero.", "The remaining notes are on the crystal's structure and ground state.", "The gap of an oxide of Zn, Cd, In or tetravalent Sn in r²SCAN is often half the real one."], "structure": {"cell": {"a": 6.278, "c": 8.883}, "sites": [["Mg", "4a", 0, 0.2371, 0], ["In", "4b", 0.5, 0.2374, 0], ["In", "4c", 0.2485, 0.2485, 0.375], ["O", "8d", 0.0137, 0.2434, 0.7644], ["O", "8d", 0.2447, 0.4752, 0.9946]], "relaxed_in": "r²SCAN", "starting_structure": "a calculated one from the Open Quantum Materials Database"}, "values": {"powder_d_pm_per_V": 0.0, "largest_d_with_pump_and_harmonic_polarised_alike_pm_per_V": 0.0}, "ground_state": {"method": "r²SCAN", "program": "dft", "energy_above_hull_meV_per_atom": 27, "magnetic_order": "none"}}